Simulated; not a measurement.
{"formula": "HfRhPtZn", "space_group": "F-43m", "property": "relaxed structure and formation energy", "method": {"name": "r²SCAN", "program": "dft", "known_error": "On alloys and other crystals with few anions or none in our tests, it missed measured formation enthalpies by 0.05 eV per atom and volumes by 1.5% on average. Its competing phases and elements may have used any of our builds. Put on one zero, their energies agreed within 0.13 meV per atom in nine of ten, but about one magnetic run in fifty ended in another state."}, "notes": ["A learned potential took the relaxation's first steps, and DFT finished it. No distortion of lower symmetry was looked for, except any that an order of spins or orbitals brings, so the crystal may be unstable against one.", "The values with spin–orbit coupling rest on a further run, with no atom moved. All the others leave it out.", "The hull is built from a list of measured and predicted phases of these elements, in the same method. Most of those were relaxed by a learned potential and then loosely by DFT, which in a few left the potential's cell as it was.", "In our tests the cohesive energies of 22 transition metals missed by 0.4 eV per atom on average, and a compound carries its elements' errors in proportion.", "The states at the Fermi level are averaged over about 0.1 eV.", "The formation energy is relative to hcp Hf, fcc Rh, fcc Pt and hcp Zn.", "Our list of phases has no other structure of this formula, so none was compared."], "caution": "Some of these results are doubtful; see the notes after them.", "structure": {"cell": {"a": 6.308}, "sites": [["Hf", "4a", 0, 0, 0], ["Rh", "4c", 0.25, 0.25, 0.25], ["Pt", "4d", 0.75, 0.75, 0.75], ["Zn", "4b", 0.5, 0.5, 0.5]], "relaxed_in": "r²SCAN", "before_relaxation": {"source": "a calculated one from the Alexandria database", "space_group": "F-43m", "cell": {"a": 6.357}, "sites": [["Hf", "4a", 0, 0, 0], ["Rh", "4c", 0.25, 0.25, 0.25], ["Pt", "4d", 0.75, 0.75, 0.75], ["Zn", "4b", 0.5, 0.5, 0.5]]}}, "values": {"formation_energy_eV_per_atom": -0.88, "energy_above_hull_meV_per_atom": 66, "cohesive_energy_eV_per_atom": 5.62, "band_gap_eV": 0.0, "states_at_fermi_level_per_eV_per_atom": 0.66, "unenhanced_sommerfeld_coefficient_mJ_per_K2_per_mol_of_atoms": 1.57, "density_g_per_cm3": 14.34, "volume_Å3_per_atom": 15.69, "magnetic_order": "none", "list_of_orders": [{"order": "parallel spins (0.2 μB on Rh)", "energy_meV_per_magnetic_atom": -8.1}, {"order": "no moments", "energy_meV_per_magnetic_atom": 0}], "formation_energy_with_spin_orbit_eV_per_atom": -0.876, "band_gap_with_spin_orbit_eV": 0.0, "states_at_fermi_level_with_spin_orbit_per_eV_per_atom": 0.68, "dimensions_of_bonding": 3, "is_polar": false, "nearest_neighbours_Å": {"Hf–Pt": 2.73, "Hf–Rh": 2.73, "Rh–Zn": 2.73}, "neighbours": {"Hf": "4 Pt at 2.73 Å, 4 Rh at 2.73 Å and 6 Zn at 3.15 Å", "Rh": "4 Hf at 2.73 Å, 4 Zn at 2.73 Å and 6 Pt at 3.15 Å", "Pt": "4 Hf at 2.73 Å, 4 Zn at 2.73 Å and 6 Rh at 3.15 Å", "Zn": "4 Rh at 2.73 Å, 4 Pt at 2.73 Å and 6 Hf at 3.15 Å"}, "lowest_mixture_of_other_formulas": [{"formula": "HfPt2Zn", "space_group": "Pmmn", "share_of_atoms": 0.5, "formation_energy_eV_per_atom": -0.991, "structure_is_from": "OQMD"}, {"formula": "HfRh2Zn", "space_group": "Fm-3m", "share_of_atoms": 0.5, "formation_energy_eV_per_atom": -0.9, "structure_is_from": "the Materials Project"}], "energy_above_that_mixture_meV_per_atom": 66}, "notes_on_the_results": {"notes": ["This is the lowest state found from eight collinear starts. The list's distances and energies, per Rh, are from rougher runs with fewer k-points, on the structure relaxed from parallel spins. With the two compared states relaxed and with the full k-points, the lowest of them loses its moments."]}, "run_times": {"relaxation_and_ground_state": ["The learned potential PET-MAD, first guess at the structure, which DFT may not use (4 atoms): 10 s on 4 vCPUs (Intel Xeon).", "r²SCAN single point, 12 runs: from 5 s (4 atoms, 5×5×5 k-mesh, spin-polarised) to 42 s (8 atoms, 256 k-points, spin-polarised, light settings) on 4 vCPUs, summing to 2.9 min.", "r²SCAN relaxation, 2 runs (4 atoms): 14 s (9×9×9 k-mesh, 5 steps) and 25 s (15×15×15 k-mesh, 4 steps) on 4 vCPUs (Intel Xeon).", "r²SCAN relaxation, 4 runs (4 atoms, 15×15×15 k-mesh, spin-polarised, 4 steps): 8 to 23 s each on 16 vCPUs, summing to 53 s.", "r²SCAN relaxation, 2 runs (4 atoms, 15×15×15 k-mesh, spin-polarised, 4 steps): 2.1 to 2.2 min each on 16 vCPUs (Intel Xeon).", "r²SCAN single point with band energies (4 atoms, 9×9×9 k-mesh, bands at 132 k-points): 14 s on 4 vCPUs (Intel Xeon).", "r²SCAN single point with density of states (4 atoms, 13×13×13 k-mesh): 15 s on 4 vCPUs (Intel Xeon).", "r²SCAN+SOC single point with density of states (4 atoms, 13×13×13 k-mesh): 9 s on 16 vCPUs (AMD EPYC).", "Together these used 1.7 vCPU-hours."]}}